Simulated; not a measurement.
{"formula": "Y4Ga2O9", "space_group": "P2_1/c", "property": "point defect", "of": {"defect": "Zr on Y's site", "site": ["Y", "4e", 0.2741, 0.1001, 0.7995]}, "method": {"name": "DD-RSH-CAM supercell at one k-point, with the atoms held where r²SCAN left them after a search in PBEsol, and corrected for its size", "program": "VASP 6.6.1, with our DFT code for the band gap and the permittivities, and pydefect 0.10.1 for the correction", "known_error": "Seventeen donors' levels were 0.19 eV from measured ones on average, but the six deeper than 0.1 eV were 0.4 off and the worst 1.7."}, "notes": ["VASP then ran DD-RSH-CAM on four of the defect's structures and on the perfect cell, with the atoms held. Those are the states that were stable in r²SCAN or might become so, with any other spin that lay lowest in PBEsol but that neither of the two could hold, and the hybrid hasn't tested any other charge. The valence-band top is the perfect cell's highest level, moved by r²SCAN's step from its k-point to the true top, and the gap of 6.9 eV is DD-RSH-CAM's by our DFT code. DD-RSH-CAM's share of exact exchange falls from 100% at short range to 28% at long range, which is the inverse of the crystal's electronic permittivity, and is half way between at 0.3 Å.", "Where Zr has a partly filled d or f shell, its levels are less sure, since its structures and spins come from semilocal functionals, and a hybrid too can misplace such a shell.", "Only the nearest neighbours are listed, so longer bonds may be left out.", "In our tests on nine oxides of Zn, Cd or main-group metals, DD-RSH-CAM's gap was always wider than the measured one, by 0.7 eV on average. So this gap may be too wide, and levels may lie nearer one edge or both than is given.", "The remaining notes are on the crystal's structure and ground state.", "The gap in r²SCAN is typically 20 to 30% too narrow, by our tests."], "caution": "Some of these results are doubtful; see the notes after them.", "values": {"host_band_gap_eV": 6.89, "stable_charges": null, "transition_levels": [{"charges": "+1/-1", "above_valence_band_eV": null, "below_conduction_band_eV": null}]}, "structure": {"cell": {"a": 7.359, "b": 10.535, "c": 11.307, "beta": 107.87}, "sites": [["Y", "4e", 0.0841, 0.115, 0.4095], ["Y", "4e", 0.236, 0.6183, 0.7201], ["Y", "4e", 0.2741, 0.1001, 0.7995], ["Y", "4e", 0.4079, 0.6309, 0.058], ["Ga", "4e", 0.0851, 0.6729, 0.3914], ["Ga", "4e", 0.4463, 0.1678, 0.1209], ["O", "4e", 0.0251, 0.5149, 0.3266], ["O", "4e", 0.0351, 0.2345, 0.7478], ["O", "4e", 0.1179, 0.7393, 0.5455], ["O", "4e", 0.1882, 0.0058, 0.6052], ["O", "4e", 0.3136, 0.2356, 0.9719], ["O", "4e", 0.3213, 0.7315, 0.387], ["O", "4e", 0.3342, 0.0009, 0.3915], ["O", "4e", 0.4333, -0.0018, 0.141], ["O", "4e", 0.4783, 0.2467, 0.7688]], "relaxed_in": "r²SCAN", "starting_structure": "a calculated one from the Materials Project"}, "ground_state": {"method": "r²SCAN", "program": "our DFT code", "energy_above_hull_meV_per_atom": 29, "magnetic_order": "none"}, "notes_on_the_results": {"notes": ["Charges from +1 to −1 were calculated, in a supercell of 120 atoms whose images lie 11.4 Å apart. There, at one mean-value k-point, away from Γ, VASP relaxed 13 defect structures with PBEsol, and then, with r²SCAN, the best at each charge that the defect held. A relaxation stops, often at its first step in the second functional, once it is predicted to gain under 4 meV more in the first or 8 meV in the second, and that gain is counted. One that runs out of steps may have up to 50 meV left. The size correction (after Kumagai and Oba) uses a static permittivity of 12.8 to 14.7 by axis. Of three sites it is on the one that is lowest at a charge of +1, by 0.24 and 0.28 eV in PBEsol. Its other charges were started only there, and on another site its levels may differ. Of the four sites that Y has, only three were calculated.", "The study in r²SCAN has these doubts. At a charge of −1, but for the move of the conduction-band bottom to HSE06's, electrons are bound hardly more deeply than in the perfect crystal, if at all, and may lie on the host. So that charge isn't counted. Whether a charge more negative than +1 is stable isn't known, since that turns on an energy that this method can't give. The hybrid ran only on its structures, so a level beside a charge of −1 isn't settled here either.", "As the Fermi level rises through the gap, the defect's charge seems to go from +1 to −1. (+1/−1) isn't settled, and came out 5.72 eV above the valence-band top and 1.17 eV below the conduction-band bottom. It takes more than one electron at once (negative U), and there the charge 0 lies 0.40 eV higher.", "Counting from the valence-band top, the study from r²SCAN's energies, in HSE06's gap of 5.3 eV, has (+1/−1) at 4.29 eV. That puts (+1/−1) 1.04 eV below HSE06's conduction-band bottom. Not all of that study's levels are settled.", "At a charge of +1, it has 6 O at 2.04 to 2.24 Å, where Y had 6 O at 2.19 to 2.36 Å. At a charge of −1, it has 6 O at 2.05 to 2.25 Å, where Y had 6 O at 2.19 to 2.36 Å, and 2 Ga atoms have moved 0.6 to 0.7 Å off their sites."]}, "run_times": {"this_property": ["Our DFT code, r²SCAN DFPT permittivity and Born charges with their ground state (60 atoms, 12 k-points, further k-points of its own for the field's response): 83 s on 16 vCPUs (AMD EPYC).", "Our DFT code, RPA@r²SCAN dielectric matrix at one q-point with its ground state (60 atoms, 2 k-points, 3,480 empty bands, 100 eV screening cutoff): 14 min on 16 vCPUs (Intel Xeon).", "Our DFT code, DD-RSH-CAM single point (60 atoms, 6 k-points): 3.6 min on 32 vCPUs (Intel Xeon).", "Our DFT code, DD-RSH-CAM's screened stand-in single point with band energies (60 atoms, 6 k-points, bands at 1 k-point): 3.6 min on 32 vCPUs (Intel Xeon).", "Our DFT code, r²SCAN single point (60 atoms, 12 k-points): 13 s on 16 vCPUs (Intel Xeon).", "Our DFT code, HSE06 single point with band energies (60 atoms, 6 k-points, bands at 1 k-point): 2.7 min on 32 vCPUs (Intel Xeon).", "Our DFT code, r²SCAN single point with band energies (60 atoms, 24 k-points, bands at 4 k-points): 22 s on 16 vCPUs (Intel Xeon).", "Our DFT code, r²SCAN DFPT Γ-point phonons, permittivity and Born charges with their ground state (60 atoms, 12 k-points, further k-points of its own for the field's response): 8.4 min on 16 vCPUs (Intel Xeon).", "pydefect, finite-size charge corrections, 22 runs: 2 to 6 s each on 4 vCPUs, summing to 65 s.", "Its runs, timed or not, include those on the perfect crystal, and the semilocal search for the defect's structures."]}}